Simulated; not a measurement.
{"formula": "Sr2Fe3Sb(PO4)6", "space_group": "R3", "property": "band gap and magnetic moments under pressure", "method": {"name": "r²SCAN+U (U = 2.5 eV on Fe), from cells of slightly less and more volume with the shape and atoms relaxed, at 0 K", "program": "dft", "known_error": "In our tests of r²SCAN on nine mostly stiff crystals without moments, the gap's dE/d ln V was on average 1.0 eV from the measured one and its dE/dP 7 meV per GPa, though a soft crystal's error per GPa can be many times that, and those tests say nothing of a magnet's slopes."}, "notes": ["The slopes leave out spin–orbit coupling, which can change them.", "The remaining notes are on the crystal's structure and ground state.", "In our tests on oxides, the gap in r²SCAN with a U missed measured ones by 0.5 eV on average, and was about as often too wide as too narrow.", "r²SCAN+U can choose the wrong magnetic order, or give one to a crystal that really has none."], "values": {"gap_slope_with_pressure_meV_per_GPa": 24.2, "gap_slope_with_log_volume_eV": -1.18, "least_direct_gap_slope_with_log_volume_eV": -1.18, "log_moment_slope_with_log_volume": 0.0, "hydrostatic_bulk_modulus_GPa": 48.8}, "structure": {"cell": {"a": 8.332, "c": 22.882}, "sites": [["Sr", "3a", 0, 0, -0.0002], ["Sr", "3a", 0, 0, 0.4957], ["Fe", "3a", 0, 0, 0.1475], ["Fe", "3a", 0, 0, 0.3465], ["Fe", "3a", 0, 0, 0.6426], ["Sb", "3a", 0, 0, 0.8432], ["P", "9b", -0.0001, 0.7082, 0.744], ["P", "9b", 0.0018, 0.2909, 0.2446], ["O", "9b", 0.0731, 0.2064, 0.8993], ["O", "9b", -0.0242, 0.807, 0.4071], ["O", "9b", 0.069, 0.2258, 0.1929], ["O", "9b", 0.0071, 0.8068, 0.688], ["O", "9b", 0.1466, 0.4534, 0.9681], ["O", "9b", 0.1817, 0.7402, 0.4641], ["O", "9b", 0.1317, 0.4991, 0.2511], ["O", "9b", 0.1944, 0.7406, 0.756]], "relaxed_in": "r²SCAN+U (U = 2.5 eV on Fe)", "starting_structure": "a calculated one from the Materials Project"}, "ground_state": {"method": "r²SCAN+U", "program": "dft", "energy_above_hull_meV_per_atom": 0, "band_gap_eV": 2.84, "band_gap_with_spin_orbit_eV": 2.83, "magnetic_order": "ferrimagnetic"}, "notes_on_the_results": {"notes": ["With 2% less and more volume (steps of 0.02 in ln V), and the shape and atoms relaxed, in the same magnetic order, the pressure changes by +1.01 and −0.94 GPa, which is a bulk modulus of 48.8 GPa. Each 1% of volume changes a by 0.51% and c by −0.02%.", "The r²SCAN+U gap changes by +25 meV when squeezed and by −23 meV when stretched, so dE/d ln V is −1.18 eV and dE/dP is 24.2 meV per GPa.", "The gap stays direct, so the least direct gap has nearly the same slope.", "The integral of the spin density's size, which is 0.41 μB per atom, changes by +0.01% when squeezed and by −0.01% when stretched, so d ln m/d ln V is 0.00. The net moment doesn't change."]}, "run_times": {"this_property": ["r²SCAN+U relaxation in a fixed cell, 5 runs (36 atoms, 98 k-points, spin-polarised): from 72 s to 1.9 min (both of those: 6 steps) on 16 vCPUs (AMD EPYC), summing to 7.4 min.", "r²SCAN+U single point with band energies, 3 runs (36 atoms, 98 k-points, bands at 32 k-points, spin-polarised): 54 to 80 s each on 16 vCPUs (AMD EPYC), summing to 3.3 min.", "Together these used 2.8 vCPU-hours."]}}